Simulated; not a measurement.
{"formula": "In7AlAs8", "space_group": "F-43m", "property": "point defect", "of": {"defect": "As on In's site", "site": ["In", "4a", 0, 0, 0]}, "method": {"name": "HSE06 supercell at one k-point, with the atoms held where r²SCAN+rVV10 left them after a search in PBEsol, and corrected for its size", "program": "VASP 6.6.1, with our DFT code for the band gap and the permittivities, and pydefect 0.10.1 for the correction", "known_error": "This sort of defect wasn't checked systematically, but donors' levels deeper than 0.1 eV were 0.3 eV from measured ones on average, and anion vacancies' 0.5 eV."}, "notes": ["Only the nearest neighbours are listed, so longer bonds may be left out."], "caution": "Some of these results are doubtful; see the notes after them.", "structure": {"cell": {"a": 12.055}, "sites": [["In", "4a", 0, 0, 0], ["In", "24g", 0.0007, 0.25, 0.25], ["Al", "4b", 0.5, 0.5, 0.5], ["As", "16e", 0.3804, 0.3804, 0.3804], ["As", "16e", 0.875, 0.875, 0.875]], "relaxed_in": "r²SCAN+rVV10", "starting_structure": "an ordered model of a disordered alloy, made by putting other elements into a structure from the Materials Project or the Crystallography Open Database and relaxing it with the learned potential PET-OMat"}, "values": {"host_band_gap_eV": 0.69, "stable_charges": [2, 1, 0], "further_charges_may_be_stable": true, "transition_levels": [{"charges": "+2/+1", "above_valence_band_eV": 0.46, "below_conduction_band_eV": 0.23}, {"charges": "+1/0", "above_valence_band_eV": null, "below_conduction_band_eV": null}]}, "ground_state": {"method": "r²SCAN+rVV10", "program": "our DFT code", "energy_above_hull_meV_per_atom": 8, "magnetic_order": "none"}, "notes_on_the_results": {"notes": ["Charges from +2 to 0 were calculated, in a supercell of 64 atoms whose images lie 12.1 Å apart. There, at one mean-value k-point, away from Γ, VASP relaxed eight defect structures with PBEsol, and then, with r²SCAN+rVV10, the best at each charge that the defect held. A relaxation stops, often at its first step in the second functional, once it is predicted to gain under 4 meV more in the first or 8 meV in the second, and that gain is counted. One that runs out of steps may have up to 50 meV left. The size correction (after Kumagai and Oba) uses a static permittivity of 13.7, from our DFT code's perturbation theory with r²SCAN. That functional gives this crystal a direct gap of only 0.43 eV, so the permittivity is a rough one, from a coarse k-mesh that avoids the points of high symmetry. Of two sites it is on the one that is lowest at a charge of +2, by 0.24 eV in PBEsol. Its other charges were started only there, and on another site its levels may differ.", "VASP then ran HSE06 on three of the defect's structures and on the perfect cell, with the atoms held. Those are the states that were stable in r²SCAN or might become so, and the hybrid hasn't tested any other charge. The valence-band top is the perfect cell's highest level, moved by r²SCAN's step from its k-point to the true top, and the gap of 0.7 eV is HSE06's by our DFT code.", "As the Fermi level rises through the gap, the defect's charge goes from +2 to +1, then 0. (+2/+1) lies 0.46 eV above the valence-band top and 0.23 eV below the conduction-band bottom. (+1/0) isn't settled: at a charge of 0, a further electron may well be held like the one before it, but this method can't show by how much. It isn't known whether the defect can turn negative.", "Counting from the valence-band top, the study from r²SCAN+rVV10's energies, in the same gap, has (+2/+1) at 0.31 eV; (+1/0) at 0.61 eV. Not all of that study's levels are settled.", "At a charge of +2, it has 4 As at 2.47 Å, where In had 4 As at 2.61 Å. At a charge of +1, with one unpaired electron and 66% of the atoms' spin on five As, it has 4 As at 2.50 to 2.53 Å, where In had 4 As at 2.61 Å.", "Not every starting structure settled in the search for a distortion that traps an electron at a charge of +2, so a lower state at a charge of +1 may have been missed.", "These further numbers aren't settled. By HSE06's own states, at +2, +1 and 0, (+1/0) lies 0.04 eV inside the conduction band.", "The remaining notes are on the crystal's structure and ground state.", "In r²SCAN+rVV10, a gap as narrow as this crystal's is often half the real one, or less."]}, "run_times": {"this_property": ["Our DFT code, r²SCAN single point, 2 runs (16 atoms): 6 s (3×3×3 k-mesh) and 12 s (5×5×5 k-mesh) on 4 vCPUs (AMD EPYC).", "Our DFT code, r²SCAN single point with band energies (16 atoms, 4×4×4 k-mesh, bands at 32 k-points): 15 s on 16 vCPUs (AMD EPYC).", "Our DFT code, r²SCAN single point with band energies, 2 runs (16 atoms, 4×4×4 k-mesh): 10 s (bands at 2 k-points) and 15 s (bands at 4 k-points) on 4 vCPUs (AMD EPYC).", "Our DFT code, HSE06 single point (16 atoms, 4×4×4 k-mesh): 91 s on 16 vCPUs (AMD EPYC).", "Our DFT code, r²SCAN DFPT permittivity and Born charges with their ground state (16 atoms, 3×3×3 k-mesh): 1.9 min on 16 vCPUs (AMD EPYC).", "Our DFT code, r²SCAN DFPT Γ-point phonons with their ground state (16 atoms, 3×3×3 k-mesh): 11 min on 16 vCPUs (AMD EPYC).", "pydefect, finite-size charge corrections, 8 runs: 2 to 3 s each on 4 vCPUs (AMD EPYC), summing to 22 s.", "Its runs, timed or not, include those on the perfect crystal, and the semilocal search for the defect's structures."]}}